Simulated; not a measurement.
{"formula": "Mn2FeSn", "space_group": "Imm2", "property": "Bader charges", "method": {"name": "r²SCAN, with Bader's analysis of the density", "program": "our DFT code", "known_error": "In our tests on over 100 crystals, our DFT code's and VASP's mean charges of an element differed by 0.01 e in the median, and by about 0.3 e at most, in perchlorates, where our DFT code's match a calculation with all the electrons."}, "notes": ["A Bader charge is not an oxidation state: in a salt it's usually smaller, and in an alloy it also counts how the atoms share the space.", "Our own script averages the atoms' charges, and gives any maximum of the density on a bond between two like atoms of a non-metal or metalloid to those atoms.", "Electrons between the atoms, as in an electride, count as an atom's unless the density has a maximum there.", "The values leave out spin–orbit coupling.", "The remaining notes are on the crystal's structure and ground state.", "r²SCAN puts the magnetic metals Cr, Fe and Co too low in energy beside many of their compounds, so one that has been made can seem unstable, most of all where that element is among its competing phases.", "r²SCAN can give a metal moments that are too large, or that the real one lacks, and can choose the wrong order.", "r²SCAN's large moments on Mn made several metals' volumes over 5% too large in our tests."], "structure": {"cell": {"a": 3.843, "b": 4.097, "c": 7.793}, "sites": [["Mn", "2a", 0, 0, 0], ["Mn", "2b", 0, 0.5, 0.2537], ["Fe", "2a", 0, 0, 0.5073], ["Sn", "2b", 0, 0.5, 0.7519]], "relaxed_in": "r²SCAN", "starting_structure": "a calculated one from the Alexandria database"}, "values": {"mean_charges_e": {"Mn": 0.29, "Fe": -0.11, "Sn": -0.48}, "mean_basin_volumes_Å3": {"Mn": 13.3, "Fe": 14.3, "Sn": 20.6}}, "ground_state": {"method": "r²SCAN", "program": "our DFT code", "energy_above_hull_meV_per_atom": 58, "magnetic_order": "antiferromagnetic"}, "notes_on_the_results": {"notes": ["The remaining notes are on the crystal's structure and ground state.", "The crystal's relaxation began in space group F-43m with 4 atoms in the primitive cell, and didn't keep that symmetry."]}, "run_times": {"this_property": ["Our DFT code, r²SCAN single point with Bader charges (8 atoms, 720 k-points, spin-polarised): 45 s on 16 vCPUs (AMD EPYC)."]}}